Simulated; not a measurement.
{"property": "capture of carriers at a defect's level", "host": "β-Si₃N₄", "formula": "Si3N4", "space_group": "P6_3/m", "defect": "Sb on a site of Si", "symbol": "Sb_Si", "level": "(-2/-3)", "series": ["Capture at the levels of Sb_Si in β-Si₃N₄", "Capture at the (-2/-3) level of Sb_Si in β-Si₃N₄, alone and with a neighbouring defect", "Capture at the (-2/-3) level of defects on a site of Si in β-Si₃N₄", "Capture at the (-2/-3) level of Sb on a cation's site, in several hosts"], "method": "Every value is calculated by DFT, and not measured, in our plane-wave PAW DFT code. Each is under its method's name: the screened hybrid HSE06; DD-r²SCAN, which is r²SCAN with a share of 1/ε∞ = 0.248 of unscreened exact exchange; the middle-range hybrid HISS; or plain r²SCAN, whose gap is too narrow. The cell has 168 sites, on r²SCAN's lattice, with one mean-value k-point and smooth cutoffs centred on 480 eV (HSE06 and HISS) and 510 eV (DD-r²SCAN and r²SCAN). Each charge's start came from a search of many sites, shapes and spins in r²SCAN and HSE06. HSE06 relaxed those starts. To find two states that a downhill path joins, one charge's structure is then given the other charge and relaxed. Each method relaxed both states at those spins, and followed each along the line through the minima, with closed shells kept unpolarised. Lower electronic states were searched for at both minima's structures, and not at the other points. The points take a looser SCF tolerance than the default, which moved a test's energy by under 0.2 meV. Where the carrier leaves its orbital on the defect, the difference of the two curves is extended as a straight line. Levels have Kumagai and Oba's correction (Phys. Rev. B 89, 195205), and count from that method's own band edges. The ions beyond the cell are added, as a second vibration that a point charge displaces, to the relaxation energies, Huang–Rhys factors, light, barriers and cross-sections. Cross-sections follow Alkauskas, Yan and Van de Walle (Phys. Rev. B 90, 075202), on each method's anharmonic curves. All take HSE06's electron–phonon coupling with the bands within 26 meV of the edge, uncorrected for the cell's charge, and a point charge's Sommerfeld factor at HSE06's harmonic mean mass. That analysis is by our own code. There is no spin–orbit coupling, dispersion term, vibrational entropy or narrowing of the gap by vibrations.", "lab_check": {"result": "This kind missed most of the marks that were set before it was compared with measurements. Only its levels passed. The figures are HSE06's, mostly for Si, Ge and GaN, and no gate oxide or silicon nitride was checked.", "levels": "Passed in HSE06 and DD-r²SCAN, and missed in the other two. 55 of 57 were found, and missed by 0.13 eV on average (10% of the gap), and by up to 0.67. DD-r²SCAN's missed by 0.13, HISS's by 0.18 and r²SCAN's by 0.28. Differences within a host missed by 0.14 eV, which is 90% of their mean size, though those over 0.2 eV had the right sign in 93% of pairs. The only three in oxides (Ga₂O₃ and ZnO) were all about 0.4 eV too shallow (34 to 71% of their depth). HSE06's gaps of GaN and AlN are 8% too narrow, and the other hybrids' 5 to 16% too wide. Oxides' gaps may be further off.", "relaxation_energies": "Missed. 20 were too large by 0.17 eV on average (53% of the measured mean), as an offset and not a factor, and the other hybrids' were larger still. In GaN about 0.07 eV of that comes from how the measured ones are defined. Changes within a host were good to 28%, and those over 0.1 eV had the right sign in 96% of pairs. Ten phonon energies were 37% too low, largely as they leave out the ions beyond the cell.", "light": "Missed. All 16 energies were too low, by 0.45 eV on average (17%; DD-r²SCAN's missed by 12% and HISS's by 11%) and by up to 1.3 in ZnO, though changes over 0.2 eV within a host all had the right sign. Ten widths in GaN were within 11% on average, but their order was unreliable.", "cross_sections": "Missed badly. 30 of 44 got a value. The 16 that release under three times their relaxation energy were off by a median factor of 10, and by up to 10⁵. The other 14 were off by a median factor of about 6,000, and by up to 10¹⁰ or more, nearly all too low, as were all 7 at attractive centres.", "barriers": "Missed. The cross-sections' own had a value for only 11, which missed by 0.02 eV on average, or as much as their size. Of the 16 classical barriers on the curves, 8 were under 0.1 eV, and the rest were 0.12 to 2.3 eV. So a high barrier or a small cross-section here doesn't show that the real capture is slow."}, "known_error": "A random sample, of 69 levels of 25 defects, was repeated in HSE06 in a cell about twice as large, at one k-point. In gaps over 2 eV the levels moved by 0.3% of the gap on average, the relaxation energies by 1.5% of their mean and the barriers by 5% of theirs. In narrower gaps those were 1.3%, 7% and 27%, the last mostly in a few cases. Cross-sections typically moved under twofold, but at worst by over 10⁵ (in Ge). By the later, fuller set of those repeats, about one in nine distances between the minima, and one in seven Huang–Rhys factors, moved by 10% or more. Searching 26 crossings in all coordinates changed their barriers by about 20% of their mean, and lowered 5 by over 0.1 eV. In a small cell, VASP's HSE06 repeated 172 sums of the two relaxation energies to 0.3% of their mean in the wider gaps, and to 0.5% in the narrower. In one more it ended in another electronic state, and was 55% higher. A barrier that rests on an extended curve is rough. Searching 47 defects again, with three times the random moves, found a state that was over 0.1 eV lower at 5 of their 154 stable charges (3%), all in oxides.", "definitions": "Q is the mass-weighted distance along the straight line from the higher charge's minimum (x = 0) to the lower's (x = 1). A charge's relaxation energy is its energy at the other's structure above its own minimum. Its phonon energy is from the cell's curvature along Q about that minimum, and its Huang–Rhys factor counts the phonons in its relaxation. A barrier on the curves is the least classical energy at which the two states meet, with the carrier at its band's edge. Tunnelling or a crossing off the line can make a real activation energy far lower, and a repulsive centre's field adds to it. Marcus's is (released − λ)²/4λ, for the mean relaxation energy λ, where the two are within twofold. A capture is inverted if it releases more than the final charge's relaxation energy. Light's energies are vertical ones, between the level and that band's edge. They're given where they lie in the gap and both charges keep the carrier on the defect, and don't show that it glows. A width is at half height, for a Gaussian. It takes one vibration along the line for all those in the cell, and so is narrower than they would give wherever soft and stiff ones both take part. A cross-section is for direct capture by many phonons alone, into one final structure, and is the coefficient over √(3kT/m), with the density-of-states mass. It leaves out capture through excited or hydrogen-like states, other vibrations, Auger capture and light, so a real one can be far larger. The carrier is taken to be in its band, though many oxides trap holes by themselves. A host's atom between the sites, with an empty site beside it, has sometimes just swung aside by about 1 Å, with its bonds whole. A small v is a vacancy.", "notes_with_values_in_HSE06_unless_they_name_another_method": ["Some of these results are doubtful; see the notes after them."], "band_gap_eV": {"HSE06": 5.77, "DD-r²SCAN": 6.95, "HISS": 6.62, "r²SCAN": 4.99}, "level_above_valence_band_eV": {"HSE06": 5.15, "DD-r²SCAN": 5.86, "HISS": 5.82, "r²SCAN": 4.61}, "distance_between_the_minima_u½Å": {"HSE06": 4.36, "DD-r²SCAN": 4.45, "HISS": 4.21, "r²SCAN": 4.37}, "longest_move_of_an_atom_Å": {"HSE06": 0.74, "DD-r²SCAN": 0.74, "HISS": 0.7, "r²SCAN": 0.73}, "part_of_each_relaxation_energy_from_ions_beyond_the_cell_eV": 0.21, "states": [{"charge": -2, "net_spin_μB": 1, "structure_in_HSE06": "One Sb lies between the sites, with 4 N at 2.06 to 2.54 Å. A 4-fold site of Si is empty, 1.86 Å from the Sb.", "relaxation_energy_eV": {"HSE06": 1.49, "DD-r²SCAN": 1.6, "HISS": 1.62, "r²SCAN": 1.52}, "phonon_energy_meV": {"HSE06": 39, "DD-r²SCAN": 41, "HISS": 41, "r²SCAN": 40}, "Huang_Rhys_factor": {"HSE06": 34.0, "DD-r²SCAN": 36.0, "HISS": 36.0, "r²SCAN": 35.0}}, {"charge": -3, "net_spin_μB": 0, "structure_in_HSE06": "One Sb lies between the sites, with 3 N at 2.10 to 2.56 Å. A 4-fold site of Si is empty, 1.97 Å from the Sb. Of the host's other atoms, these have drawn together: Si–N from 3.11 to 1.98 Å.", "relaxation_energy_eV": {"HSE06": 1.19, "DD-r²SCAN": 1.2, "HISS": 1.17, "r²SCAN": 1.08}, "phonon_energy_meV": {"HSE06": 44, "DD-r²SCAN": 46, "HISS": 48, "r²SCAN": 42}, "Huang_Rhys_factor": {"HSE06": 24.0, "DD-r²SCAN": 23.0, "HISS": 22.0, "r²SCAN": 22.0}}], "electron_capture": {"reaction": "Sb_Si(-2) + e⁻ → Sb_Si(-3)", "centre": "repulsive", "energy_released_eV": {"HSE06": 0.61, "DD-r²SCAN": 1.09, "HISS": 0.81, "r²SCAN": 0.38}, "barrier_on_the_curves_eV": {"DD-r²SCAN": 0.01, "HISS": 0.06}, "Marcus's_barrier_eV": {"HSE06": 0.1, "DD-r²SCAN": 0.02, "HISS": 0.06, "r²SCAN": 0.16}, "absorbed_light_that_frees_the_carrier_eV": {"HSE06": 2.1, "DD-r²SCAN": 2.69, "HISS": 2.42, "r²SCAN": 1.9}, "doubts_on_the_cross_section": "With the coupling at Sb_Si(-2) instead, HSE06 gives 1.1e-22 cm². A point charge overstates the repulsion of so heavy or weakly screened a carrier.", "direct_multiphonon_cross_section_at_300_K_cm²": {"HSE06": 1.7e-21, "DD-r²SCAN": 2.5e-19, "HISS": 4.8e-20, "r²SCAN": 6.3e-23}, "its_range_among_the_hybrids_in_decades": 2.2, "in_HSE06": {"coupling_eV_per_u½Å": 0.022, "coupling_taken_at": "Sb_Si(-3)", "Sommerfeld_factor_at_300_K": 1.1e-05, "coefficient_at_300_K_cm³_per_s": 2.3e-14, "cross_section_cm²": {"150 K": 4.3e-24, "450 K": 2.7e-20}, "its_activation_energy_near_300_K_eV": 0.19}}, "hole_capture": {"reaction": "Sb_Si(-3) + h⁺ → Sb_Si(-2)", "centre": "attractive", "energy_released_eV": {"HSE06": 5.15, "DD-r²SCAN": 5.86, "HISS": 5.82, "r²SCAN": 4.61}, "barrier_on_the_curves_eV": {"HSE06": "over 2.5", "DD-r²SCAN": "over 2.5", "HISS": "over 2.5", "r²SCAN": "over 2.5"}, "Marcus's_barrier_eV": {"HSE06": "over 2.5", "DD-r²SCAN": "over 2.5", "HISS": "over 2.5", "r²SCAN": 2.1}, "emitted_light_eV": {"HSE06": 3.67, "DD-r²SCAN": 4.26, "HISS": 4.2, "r²SCAN": 3.09}, "its_width_at_0_K_eV": {"HSE06": 0.47, "DD-r²SCAN": 0.47, "HISS": 0.47, "r²SCAN": 0.47}, "doubts_on_the_cross_section": "In HSE06 the capture releases over three times its relaxation energy, where one vibration gives far too little, and other routes usually take over. An attractive centre often captures much faster through its hydrogen-like states.", "direct_multiphonon_cross_section_at_300_K_cm²": {"HSE06": "under 1e-24", "DD-r²SCAN": "under 1e-24", "HISS": "under 1e-24", "r²SCAN": "under 1e-24"}, "in_HSE06": {"coupling_eV_per_u½Å": 0.043, "coupling_taken_at": "Sb_Si(-2)", "Sommerfeld_factor_at_300_K": 62.0}}, "agreement_between_methods": {"the_level_lies": {"in the gap's upper half": "HSE06, DD-r²SCAN, HISS and r²SCAN"}, "the_lower_barrier_on_the_curves_is": {"the electron's": "HSE06, DD-r²SCAN, HISS and r²SCAN"}, "the_electron's_capture_is": {"not inverted": "HSE06, DD-r²SCAN, HISS and r²SCAN"}, "the_hole's_capture_is": {"inverted": "HSE06, DD-r²SCAN, HISS and r²SCAN"}, "range_of_λ_among_the_hybrids_as_percent_of_its_mean": 5}, "atoms_in_HSE06": {"orbital_that_takes_the_carrier": "By Löwdin's projections at x = 0.43 and one k-point, which can make like atoms differ, it has 62% on Sb1 (mostly p) and 11% on N3 (mostly p), and 2% on the half of the atoms that is furthest from the defect.", "bonds_and_near_distances_that_change_most_Å_from_-2_to_-3": ["Si1–N3 3.051 → 1.976", "Sb1–N3 2.266 → 3.055", "Si1–N7 1.745 → 2.053", "N2–Sb1 2.243 → 2.176", "N4–Sb1 2.061 → 2.102", "Si2–N5 1.711 → 1.671"], "columns": "atom | place at x = 0, in Å from the defect's middle | move to x = 1, in Å | moments at x = 0 and 1, in μB | Bader charges likewise", "nearest_atoms": ["Sb1 | -0.84 0.40 -0.01 | -0.08 0.07 -0.07 | 0.46 0.00 | 1.17 0.64", "N1 | 2.31 -1.51 0.00 | 0.00 -0.02 0.01 | 0.00 0.00 | -2.30 -2.31", "N2 | 0.80 0.68 -1.51 | -0.08 0.01 0.03 | 0.08 0.00 | -2.21 -2.19", "N3 | 0.81 0.68 1.52 | 0.69 0.14 0.24 | 0.08 0.00 | -2.21 -2.34", "N4 | -0.65 -1.65 0.00 | 0.00 0.04 -0.02 | 0.02 0.00 | -2.20 -2.21", "Si1 | 3.61 1.90 1.45 | -0.36 -0.19 0.06 | 0.00 0.00 | 3.19 3.16", "N5 | 2.28 3.01 1.47 | -0.09 0.07 -0.05 | 0.00 0.00 | -2.40 -2.39", "N6 | 3.64 0.97 2.92 | 0.15 -0.04 0.08 | 0.00 0.00 | -2.40 -2.40", "N7 | 5.01 2.94 1.47 | -0.10 -0.03 0.01 | 0.00 0.00 | -2.40 -2.33", "Si2 | 2.45 4.71 1.46 | -0.01 0.02 -0.01 | 0.00 0.00 | 3.19 3.19"]}, "curves_in_HSE06": {"columns": "x | Q in u½Å | the cell's energy in eV above its own minimum, of Sb_Si(-2) | of Sb_Si(-3). Brackets mark a point that the curve leaves out, as one charge's electrons are changing their state there or before it, and a dash one that wasn't obtained.", "points": ["-0.62 | -2.70 | 2.656 | (4.287)", "-0.49 | -2.15 | 1.450 | 3.002", "-0.36 | -1.55 | 0.645 | 2.083", "-0.23 | -1.00 | 0.232 | 1.540", "0.00 | 0.00 | 0.000 | 0.984", "0.14 | 0.62 | 0.058 | 0.776", "0.29 | 1.25 | 0.201 | 0.610", "0.43 | 1.87 | 0.389 | 0.463", "0.57 | 2.49 | 0.594 | 0.322", "0.71 | 3.11 | 0.803 | 0.183", "0.86 | 3.74 | 1.018 | 0.060", "1.00 | 4.36 | 1.283 | 0.000", "1.24 | 5.38 | 2.124 | 0.348", "1.30 | 5.65 | 2.521 | 0.625", "1.40 | 6.12 | 3.563 | 1.464", "1.49 | 6.51 | 4.945 | 2.682"]}, "host_crystal": {"primitive_cell_Å": ["0.0000 0.0000 -2.9061", "3.8027 -6.5865 0.0000", "-7.6055 0.0000 0.0000"], "supercell_matrix": [[0, 2, 1], [0, 1, -1], [-4, -1, 0]], "nearest_image_Å": 13.2, "means_over_directions_in_r²SCAN": {"optical_permittivity": 4.02, "static_permittivity": 7.75, "mean_longitudinal_optical_phonon_meV": 130}, "masses_of_one_band_and_valley_in_HSE06": {"electron": {"density_of_states": 0.71, "harmonic_mean": 0.47}, "hole": {"density_of_states": 1.0, "harmonic_mean": 0.96}}}, "notes_on_the_results": {"notes_with_values_in_HSE06_unless_they_name_another_method": ["In Sb_Si(-2), Sb has left its site.", "In Sb_Si(-3), Sb has left its site.", "In HSE06, DD-r²SCAN, HISS and r²SCAN an atom moves by over 0.6 Å, so one straight vibration describes the change only roughly."]}, "run_times": ["HSE06 relaxation and search for lower electronic states in our DFT code, 3 runs (168 atoms): 17 to 36 s each on one H200.", "HSE06 in our DFT code: both charges' relaxations, the points of both curves, and the searches for lower electronic states (168 atoms): 188 s on one H200.", "HSE06 relaxation of the perfect supercell, and band edges in the primitive cell, in our DFT code (168 atoms): 27 s on one H200.", "HSE06 electron–phonon couplings with the band edges in our DFT code (168 atoms): 105 s on one H200.", "DD-r²SCAN in our DFT code: both charges' relaxations, the points of both curves, and the searches for lower electronic states (168 atoms): 163 s on one H200.", "DD-r²SCAN relaxation of the perfect supercell, and band edges in the primitive cell, in our DFT code (168 atoms): 17 s on one H200.", "HISS in our DFT code: both charges' relaxations, the points of both curves, and the searches for lower electronic states (168 atoms): 213 s on one H200.", "HISS relaxation of the perfect supercell, and band edges in the primitive cell, in our DFT code (168 atoms): 37 s on one H200.", "r²SCAN in our DFT code: both charges' relaxations, the points of both curves, and the searches for lower electronic states (168 atoms): 512 s on 32 vCPUs (Intel Xeon).", "r²SCAN relaxation of the perfect supercell, and band edges in the primitive cell, in our DFT code (168 atoms): 12 s on 32 vCPUs (AMD EPYC)."]}